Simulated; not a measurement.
{"formula": "Pd3AgSb8", "space_group": "R-3", "property": "optical response and colour of a metal", "method": {"name": "r²SCAN", "program": "dft", "known_error": "In our tests on 21 metals, its reflectance near 633 nm missed the measured one by 4 percentage points in the median, but by 19 to 28 in copper, TiN and AuAl₂, and in an earlier test by 38 in VN."}, "notes": ["The spectrum is that of independent particles, without local fields or spin–orbit coupling. The free electrons' damping isn't calculated, but taken as 0.1 eV. The transitions between bands are smeared by 0.1 eV, and their lifetimes, which would smooth peaks and dips, are left out.", "A reflectance is a flat surface's at normal incidence, and the colour is that of its mirror reflection in daylight. They and ε are means over polarisations. The film is free-standing and has that mean ε, and the sunlight is AM1.5G. The sphere is far smaller than the wavelength, and a value for a range is a mean over photon energy.", "The lowest plasmon is taken as the first energy at which ε₁ rises through zero with an ε₂ under 2, or under 5 if that zero is sharp. The strongest peak of energy loss can lie far higher. Over 8 eV ε₁ often grazes zero, so the plasmon can be many eV wide, and another zero could have counted. Its energy hasn't been tested against measurement."], "structure": {"cell": {"a": 9.302, "c": 11.421}, "sites": [["Pd", "9d", 0.5, 0, 0.5], ["Ag", "3b", 0, 0, 0.5], ["Sb", "6c", 0, 0, 0.1254], ["Sb", "18f", 0.0016, 0.2582, 0.6281]], "relaxed_in": "r²SCAN", "starting_structure": "a guess, made by putting other elements into another crystal's structure, and relaxing or resizing it with learned potentials"}, "values": {"unscreened_plasma_energy_of_free_electrons_eV": 3.27, "polarisation_of_plasmon_and_onset": "none, as they are those of the mean ε", "lowest_plasmon_eV": 15.69, "interband_onset_eV": null, "reflectance_percent": {"450 nm": 65, "550 nm": 63, "633 nm": 62, "650 nm": 62}, "permittivity_at_633_nm": {"ε1": -1.7, "ε2": 32}, "interband_ε2": {"0.5 eV": 55, "0.75 eV": 35, "1 eV": 46, "1.25 eV": 47, "1.5 eV": 42, "2 eV": 32, "3 eV": 17, "5 eV": 4.5}, "plasmonic_quality_−ε1/ε2_at_633_nm": 0.05, "colour_CIELAB": {"L*": 83, "a*": 0, "b*": -2, "C*": 2}, "sunlight_absorbed_by_an_opaque_piece_percent": 36, "daylight_through_a_10_nm_film_percent": 14, "width_of_hyperbolic_range_eV": 0.0, "absorption_of_a_small_sphere_in_water_um2_per_um3": {"400 to 700 nm": 10, "700 to 1350 nm": 3.2}, "mean_interband_ε2_from_800_to_2500_nm": 43}, "ground_state": {"method": "r²SCAN", "program": "dft", "energy_above_hull_meV_per_atom": 42, "magnetic_order": "none"}, "notes_on_the_results": {"notes": ["The free electrons' plasma energy is 3.27 eV (3.2 across c and 3.3 along c). The mean ε₁ first rises through zero at 0.65 eV, but with an ε₂ of 41 that is too damped to count as a plasmon. The lowest zero that is sharp, or has little loss, is the plasmon at 15.69 eV.", "Up to 8 eV, the mean ε₂ of the transitions between bands has a local peak of 50 at 1.2 eV. It is already over 1 at 0.3 eV, the lowest energy that is looked at, so no onset is given. A clear window, in which it stays under 1 just above the plasmon, is looked for only where the plasmon lies under 5 eV.", "The absorption of a small sphere of it in water has no strong, clear peak between 0.5 and 5 eV, but rises to 118 μm² per μm³ by 5 eV. The sphere's plasmon needs ε₁ near −3.5 and a small ε₂.", "From 1.81 eV to 1.91 eV, ε₁ is negative for one polarisation and positive for another, and that is the widest of several such stretches. But to count as hyperbolic it has to be larger in size than ε₂ in both, and no such range is 0.05 eV wide. Within that stretch it comes nearest at 1.88 eV, where ε is 0.35 + 33i across c and −3.1 + 32i along c."]}, "run_times": {"this_property": ["r²SCAN single point with independent-particle optics (12 atoms, 250 k-points, 195 bands, k·p interpolation between the k-points): 47 s on 16 vCPUs (AMD EPYC)."]}}